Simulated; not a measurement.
{"formula": "SnV2(PO4)3", "space_group": "C2", "property": "effective masses", "method": {"name": "r²SCAN+U without spin–orbit coupling or phonons, as the bare bands' conductivity masses, averaged over each edge's carriers at 300 K", "program": "The DFT code and BoltzTraP2 26.3.1"}, "notes": ["A carrier's mass is the harmonic mean over directions.", "The distance to the next band is the least at one k-point, among the states within 0.1 eV of the edge.", "A density-of-states mass is that of one band with both spins which would hold as many carriers.", "The moments are held in their order, which a real crystal may have lost at 300 K. Another order, even of nearly the same energy, can halve or double a heavy mass.", "Values are capped at 50 mₑ. A heavier mass is only rough, and the interpolation's noise can make it far too light.", "These masses can depend strongly on the U, and with the same U two codes differed by a quarter in one of our tests. Real carriers in such a crystal may hop as small polarons, which are left out.", "Coordinates of k are in the reciprocal axes of the conventional cell.", "The remaining notes are on the crystal's structure and ground state.", "In our tests on oxides, the gap in r²SCAN with a U missed measured ones by 0.5 eV on average, and was about as often too wide as too narrow.", "r²SCAN+U can choose the wrong magnetic order, or give one to a crystal that really has none.", "With a U, an order of the d orbitals can distort a crystal far more than it really does."], "caution": "Some of these results are doubtful; see the notes after them.", "values": {"electron_mass_mₑ": 14, "electron_masses_by_direction_mₑ": {"along b": 8.9, "at 6° from the normal to the ab plane": 11, "at 6° from a": "over 50"}, "electron_density_of_states_mass_mₑ": 7.7, "effective_density_of_conduction_states_at_300_K_per_cm3": 5.4e+20, "conduction_bottom_at": "near k = (0.12, 0, 0.19)", "distance_to_the_next_conduction_band_of_its_spin_eV": 0.0, "distance_to_the_conduction_bottom_of_the_other_spin_eV": 0.9, "hole_mass_mₑ": 45, "hole_masses_by_direction_mₑ": {"at 6° from the normal to the ab plane": 25, "at 6° from a": "over 50", "along b": "over 50"}, "hole_density_of_states_mass_mₑ": 10, "effective_density_of_valence_states_at_300_K_per_cm3": 8e+20, "valence_top_at": "near k = (0, 0.27, 0)", "distance_to_the_next_valence_band_of_its_spin_eV": 0.03, "distance_to_the_valence_top_of_the_other_spin_eV": 1.3}, "structure": {"cell": {"a": 14.648, "b": 8.392, "c": 9.064, "beta": 122.17}, "sites": [["Sn", "4c", 0.2331, 0, 0.196], ["V", "4c", 0.0956, 0.9971, 0.7904], ["V", "4c", 0.1027, 0.4957, 0.3121], ["P", "2a", 0, 0.7773, 0], ["P", "2b", 0, 0.7096, 0.5], ["P", "4c", 0.14, 0.3589, 0.9962], ["P", "4c", 0.1432, 0.1398, 0.4974], ["O", "4c", 0.0478, 0.4286, 0.8282], ["O", "4c", 0.0579, 0.0498, 0.3364], ["O", "4c", 0.0654, 0.6796, 0.1653], ["O", "4c", 0.0728, 0.6073, 0.4655], ["O", "4c", 0.0766, 0.8078, 0.6631], ["O", "4c", 0.0806, 0.8842, 0.9839], ["O", "4c", 0.129, 0.1373, 0.6517], ["O", "4c", 0.1382, 0.3194, 0.447], ["O", "4c", 0.1383, 0.3851, 0.1593], ["O", "4c", 0.1441, 0.1745, 0.9767], ["O", "4c", 0.2446, 0.4318, 0.0195], ["O", "4c", 0.2467, 0.5791, 0.4559]], "relaxed_in": "r²SCAN+U (U = 1 eV on V)", "starting_structure": "a calculated one from the Materials Project"}, "ground_state": {"method": "r²SCAN+U", "program": "dft", "energy_above_hull_meV_per_atom": 54, "magnetic_order": "ferromagnetic"}, "notes_on_the_results": {"notes": ["Electrons, whose edge lies at a point near k = (0.12, 0, 0.19): 8.92 mₑ along b, 11.0 at 6° from the normal to the ab plane and 79 at 6° from a, with a harmonic mean of 13.9. Their density-of-states mass, that of one band with both spins which would hold as many carriers as all their valleys do, is 7.70 mₑ. At the edge's own wavevector, the next band of its spin lies 0.18 eV higher. Among the states within 0.1 eV of the edge, that vertical distance falls to zero. The other spin's edge lies about 0.90 eV higher.", "Holes, whose edge lies at a point near k = (0, 0.27, 0): 25.3 mₑ at 6° from the normal to the ab plane, 58 at 6° from a and 100 along b, with a harmonic mean of 45.1. Their density-of-states mass, that of one band with both spins which would hold as many carriers as all their valleys do, is 10.1 mₑ. At the edge's own wavevector, the next band of its spin lies 0.13 eV lower. Among the states within 0.1 eV of the edge, that vertical distance falls to about 0.03 eV. The other spin's edge lies about 1.30 eV lower.", "HSE06 puts the valence top at Γ, so the holes' masses may differ from these.", "The gap of these bands, 0.67 eV, is well under HSE06's, 1.97, but HSE06 can overstate the gaps of such compounds, so either may be the nearer.", "The remaining notes are on the crystal's structure and ground state.", "The crystal's relaxation began in space group R-3c with 36 atoms in the primitive cell, and didn't keep that symmetry."], "on_the_method": {"known_error": "We have no test on magnets or on bands as narrow as its electrons' and holes', whose masses depend strongly on the functional and the U, and whose real carriers often hop as small polarons."}}, "run_times": {"this_property": ["r²SCAN+U single point with band energies, 6 runs (36 atoms, 96 k-points, spin-polarised): from 36 s (bands at 2 k-points) to 6.7 min (bands at 320 k-points) on 16 vCPUs (AMD EPYC), summing to 19 min.", "BoltzTraP2, band interpolation and Boltzmann transport (36 atoms, 9 bands, 277 irreducible k-points): 5 s on 4 vCPUs (AMD EPYC).", "Together these used 5.1 vCPU-hours."]}}